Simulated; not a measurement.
{"formula": "ZrCo3Al2", "space_group": "P4/mmm", "property": "plasma frequency and Fermi velocity", "method": {"name": "r²SCAN", "program": "The DFT code and BoltzTraP2 26.3.1", "known_error": "In our tests on 28 metals, its plasma frequencies missed the measured ones by 13% in the median and were mostly too high, most of all in the magnets Fe and FeSn, at 1.7 and 2.6 times the measured."}, "notes": ["BoltzTraP2 interpolated the bands from 4056 irreducible k-points. The sums over the Fermi surface are at 300 K, without spin–orbit coupling, averaged over magnetic domains. The plasma frequency is Drude's, unscreened. All electrons are taken to have one mean free path λ, which isn't calculated. Correlations that make electrons heavier are left out.", "These are the figures of the magnetic order that is given, and can change much with that order.", "The remaining notes are on the crystal's structure and ground state.", "r²SCAN puts the magnetic metals Cr, Fe and Co too low in energy beside many of their compounds, so one that has been made can seem unstable, most of all where that element is among its competing phases.", "r²SCAN can give a metal moments that are too large, or that the real one lacks, and can choose the wrong order."], "caution": "The crystal's structure or ground state is in some doubt; see the notes after the results.", "structure": {"cell": {"a": 2.955, "c": 9.05}, "sites": [["Zr", "1a", 0, 0, 0], ["Co", "1d", 0.5, 0.5, 0.5], ["Co", "2h", 0.5, 0.5, 0.1895], ["Al", "2g", 0, 0, 0.3458]], "relaxed_in": "r²SCAN", "starting_structure": "a guess, made by putting other elements into a known structure and scaling its cell"}, "values": {"plasma_frequency_eV": 3.51, "rms_fermi_velocity_1e5_m_per_s": 4.06, "resistivity_times_mean_free_path_1e-16_ohm_m2": 18.7, "lowest_plasma_frequency_eV": 3.3, "highest_plasma_frequency_eV": 3.88, "resistivity_times_mean_free_path_along_best_axis_1e-16_ohm_m2": 16.1, "resistivity_times_mean_free_path_along_worst_axis_1e-16_ohm_m2": 20.3}, "ground_state": {"method": "r²SCAN", "program": "dft", "energy_above_hull_meV_per_atom": 139, "magnetic_order": "antiferromagnetic"}, "notes_on_the_results": {"notes": ["The plasma frequency is 3.30 eV in the ab plane and 3.88 along c, with a root mean square of 3.51. On their own k-mesh, these sums have 0.38 states per eV and atom at the Fermi level.", "The resistivity times λ is 20.3 × 10⁻¹⁶ Ω m² in the ab plane and 16.1 along c, with a harmonic mean of 18.7.", "The remaining notes are on the crystal's structure and ground state.", "In its magnetic order, a distortion strains the crystal by up to 1.8%, which is averaged out in the structure that is given."]}, "run_times": {"this_property": ["r²SCAN single point with band energies, 19 runs (12 atoms, 576 k-points, spin-polarised): from 19 s (bands at 99 k-points) to 58 s (bands at 507 k-points) on 16 vCPUs (AMD EPYC), summing to 11 min.", "BoltzTraP2, band interpolation and Boltzmann transport, 4 runs (12 atoms, 12 bands): from 6 s (231 irreducible k-points) to 21 s (1,504 irreducible k-points) on 4 vCPUs (AMD EPYC), summing to 44 s.", "BoltzTraP2, band interpolation and Boltzmann transport (12 atoms, 12 bands, 4,056 irreducible k-points): 61 s on 32 vCPUs (Intel Xeon).", "Together these used 3.6 vCPU-hours."]}}